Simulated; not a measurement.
{"formula": "Bi2CdZrO6", "space_group": "R3", "property": "refractive index and optical absorption", "method": {"name": "r²SCAN with spin–orbit coupling, by independent particles, with the shift that would give HSE06's gap without the coupling, and without excitons, local fields or phonons", "program": "dft", "known_error": "In our tests it missed 15 measured gaps of compounds of Tl, Pb or Bi by 0.4 eV on average, mostly too low, and eight refractive indices were 4% too high."}, "notes": ["Each transition is smeared by 0.1 eV, which limits how well an onset is placed.", "The remaining notes are on the crystal's structure and ground state.", "With spin–orbit coupling a gap in r²SCAN is usually too narrow, so it needn't be nearer the real one than the gap without."], "values": {"refractive_index_at_long_wavelengths": 2.32, "electronic_permittivity": 5.36, "refractive_index_at_589_nm": 2.42, "refractive_index_at_589_nm_by_polarisation": {"across c": 2.46, "along c": 2.35}, "birefringence_at_long_wavelengths": 0.086, "birefringence_at_589_nm": 0.112, "abbe_number": 16, "onset_of_direct_absorption_at_1_per_μm_eV": 3.79, "onset_above_band_gap_eV": 0.11, "onset_of_direct_absorption_at_10_per_μm_eV": 3.86, "direct_absorption_at_589_nm_per_μm": 0, "efficiency_of_an_ideal_solar_cell_0.5_μm_thick_by_direct_absorption_percent": 0.3}, "structure": {"cell": {"a": 5.904, "c": 14.756}, "sites": [["Bi", "3a", 0, 0, 0], ["Bi", "3a", 0, 0, 0.5001], ["Cd", "3a", 0, 0, 0.2212], ["Zr", "3a", 0, 0, 0.7129], ["O", "9b", 0.0846, 0.7361, 0.77], ["O", "9b", 0.085, 0.3874, 0.2742]], "relaxed_in": "r²SCAN", "starting_structure": "a calculated one from the Alexandria database"}, "ground_state": {"method": "r²SCAN", "program": "dft", "energy_above_hull_meV_per_atom": 48, "magnetic_order": "none"}, "notes_on_the_results": {"notes": ["Every transition is moved up by 0.73 eV, which without the coupling would make the least direct gap 4.33 eV, as in HSE06. The coupling narrows r²SCAN's least direct gap by 0.54 eV, to 3.06 eV, which the shift makes 3.79 eV. It narrows r²SCAN's band gap by 0.46 eV, and the same change turns the 4.14 eV in HSE06 into 3.68 eV.", "Up to 11 eV, the mean ε₂, smoothed by 0.1 eV, has peaks of 7.2 at 5.8 eV and 6.6 at 7.3 eV.", "Without the coupling, by the same functional and shift, absorption would reach 1 per μm at 4.33 eV, which is 0.19 eV above its band gap of 4.14 eV; the index at 589 nm would be 2.35; the Abbe number would be 20.5; a film's efficiency would be 0.0%.", "The remaining notes are on the crystal's structure and ground state.", "Without spin–orbit coupling, a wide gap in r²SCAN of an oxide of Bi is typically within about 10% of the measured edge of absorption."]}, "run_times": {"this_property": ["r²SCAN single point (10 atoms, 4×4×4 k-mesh): 10 s on 4 vCPUs (Intel Xeon).", "HSE06 single point with band energies (10 atoms, 50 k-points, bands at 5 k-points): 30 s on 16 vCPUs (Intel Xeon).", "r²SCAN+SOC single point with band energies (10 atoms, 4×4×4 k-mesh, with a search for the band edges over many further k-points): 14 s on 16 vCPUs (Intel Xeon).", "r²SCAN+SOC single point with independent-particle optics (10 atoms, 98 k-points, 6,272-point k-mesh for the optics, 172 bands): 23 min on 16 vCPUs (Intel Xeon).", "r²SCAN single point with independent-particle optics (10 atoms, 98 k-points, 6,272-point k-mesh for the optics, 86 bands): 2.6 min on 16 vCPUs (Intel Xeon).", "r²SCAN single point with independent-particle optics (10 atoms, 5×5×5 k-mesh, 86 bands, k·p interpolation between the k-points): 73 s on 4 vCPUs (Intel Xeon).", "Together these used 7.2 vCPU-hours."]}}